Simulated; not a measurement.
{"formula": "H2S·2HF", "space_group": "P1", "property": "refractive index and optical absorption", "method": {"name": "r²SCAN+rVV10 by independent particles, moved to HSE06's gap, without excitons, local fields, phonons or spin–orbit coupling", "program": "dft", "known_error": "In our tests on three crystals of molecules or rare-gas atoms the refractive index was 6 to 9% too high, partly because their relaxed cells are denser than the measured ones."}, "notes": ["The onsets rest on HSE06's gap, which is too narrow in such crystals, and leave out excitons, which lower a real edge and so take back much of that error, or reverse it. In our two tests, that gap lay 0.3 and 0.4 eV above the measured edge of absorption.", "The remaining notes are on the crystal's structure and ground state.", "In a crystal of molecules, the gap in r²SCAN+rVV10 was typically 35 to 45% narrower than by G₀W₀ in our tests."], "caution": "The crystal's structure or ground state is in some doubt; see the notes after the results.", "values": {"refractive_index_at_long_wavelengths": 1.46, "electronic_permittivity": 2.14, "refractive_index_at_589_nm": 1.48, "refractive_index_at_589_nm_by_polarisation": {"at 30° from b": 1.44, "at 52° from a": 1.47, "at 38° from c": 1.51}, "birefringence_at_long_wavelengths": 0.066, "birefringence_at_589_nm": 0.069, "abbe_number": 53, "onset_of_direct_absorption_at_1_per_μm_eV": 6.33, "onset_above_band_gap_eV": 0.05, "onset_of_direct_absorption_at_10_per_μm_eV": 7.65, "direct_absorption_at_589_nm_per_μm": 0, "efficiency_of_an_ideal_solar_cell_0.5_μm_thick_by_direct_absorption_percent": 0.0}, "structure": {"cell": {"a": 4.527, "b": 4.04, "c": 4.959, "alpha": 93.07, "beta": 85.35, "gamma": 79.53}, "sites": [["H", "1a", 0, 0, 0], ["H", "1a", 0.2541, 0.7805, 0.5144], ["H", "1a", 0.6613, 0.4852, 0.3386], ["H", "1a", 0.7662, -0.0515, 0.6915], ["S", "1a", 0.969, 0.7467, 0.8226], ["F", "1a", 0.3918, 0.7859, 0.3511], ["F", "1a", 0.8295, 0.3117, 0.3597]], "relaxed_in": "r²SCAN+rVV10", "starting_structure": "a calculated one from the Alexandria database"}, "ground_state": {"method": "r²SCAN+rVV10", "program": "dft", "energy_above_hull_meV_per_atom": 31, "magnetic_order": "none"}, "notes_on_the_results": {"notes": ["Every transition is moved up by 0.88 eV, which makes the least direct gap 6.28 eV, as in HSE06. That is also its band gap.", "The transition across r²SCAN+rVV10's least direct gap, at Γ, is allowed: its Kane energy 2|p|²/m is 1.69 eV, as a mean over polarisations.", "Some polarisation reaches 1 per μm at 6.29 eV, and at 7.32 eV all of them do, a spread of 1.03 eV. The first polarisation lies at 41° from a and the last at 35° from c, 83° apart.", "Up to 13 eV, the mean ε₂, smoothed by 0.1 eV, has peaks of 0.59 at 7.8 eV, 3.3 at 10.0 eV and 2.5 at 12.0 eV.", "The remaining notes are on the crystal's structure and ground state.", "The crystal's relaxation moved far from the starting structure."]}, "run_times": {"this_property": ["HSE06 single point with band energies (7 atoms, 60 k-points, bands at 5 k-points): 8 s on 16 vCPUs (Intel Xeon).", "r²SCAN+rVV10 single point with independent-particle optics (7 atoms, 180 k-points, 33 bands, k·p interpolation between the k-points): 34 s on 4 vCPUs (Intel Xeon).", "r²SCAN+rVV10 single point with independent-particle optics (7 atoms, 180 k-points, 1 k-point for the optics, 14 empty bands): 27 s on 4 vCPUs (Intel Xeon).", "Together these used 6.2 vCPU-minutes."]}}